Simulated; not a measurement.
{"formula": "Pr5Rh4Sn10", "space_group": "P4/mbm", "property": "relaxed structure and formation energy", "method": {"name": "r²SCAN", "program": "our DFT code", "known_error": "On compounds of trivalent lanthanides with 4f in the core in our tests, it missed measured volumes by 1.5% and five formation enthalpies by 0.1 eV per atom on average. Its competing phases and elements may have used any of our builds. Put on one zero, their energies agreed within 0.13 meV per atom in nine of ten, but about one magnetic run in fifty ended in another state."}, "notes": ["A learned potential took the relaxation's first steps, and DFT finished it. No distortion of lower symmetry was looked for, except any that an order of spins or orbitals brings, so the crystal may be unstable against one.", "The values with spin–orbit coupling rest on a further run, with no atom moved. All the others leave it out. The coupling's change in the states at the Fermi level is from a coarse mesh of k-points, which in our tests left it up to 0.06 per eV per atom off.", "The hull is built from a list of measured and predicted phases of these elements, in the same method. Most of those were relaxed by a learned potential and then loosely by DFT, which in a few left the potential's cell as it was.", "The states at the Fermi level are averaged over about 0.1 eV.", "A label such as Pr1 counts that element's sites, in the structure's order.", "The formation energy is relative to double hcp Pr, fcc Rh and grey Sn.", "Our list of phases has no other structure of this formula, so none was compared.", "Pr is calculated as trivalent, with its 4f electrons held in the core, so their moment and levels are left out. Its PAW file is pslibrary's, regenerated with an added f projector that was set by agreement with VASP.", "Holding 4f in the core leaves false steps in formation energy from one lanthanide to the next. The energy above the hull mostly cancels these steps. r²SCAN puts grey tin, the reference for Sn, about 0.1 eV per atom too far below white tin, the metal (against the real difference in Mehl et al., arXiv:2010.07168). So a metal's formation energy can be about 0.1 eV too high for each Sn atom, as our fit to measured intermetallics also finds, with a wide scatter. That changes its energy above the hull only where elemental Sn is a competing phase. A frozen 4f shell overstates the lanthanides' contraction.", "Its values with spin–orbit coupling are our DFT code's without it, plus the changes that VASP finds in r²SCAN, since our DFT code can't add it with our PAW files that hold 4f electrons in the core."], "structure": {"cell": {"a": 14.153, "c": 4.649}, "sites": [["Pr", "2a", 0, 0, 0], ["Pr", "4h", 0.1098, 0.6098, 0.5], ["Pr", "4h", 0.322, 0.822, 0.5], ["Rh", "8i", 0.0282, 0.2447, 0], ["Sn", "4g", 0.4295, 0.9295, 0], ["Sn", "8i", 0.1535, 0.8012, 0], ["Sn", "8j", 0.0018, 0.1648, 0.5]], "relaxed_in": "r²SCAN", "before_relaxation": {"source": "a calculated one from the Materials Project", "space_group": "P4/mbm", "cell": {"a": 14.165, "c": 4.648}, "sites": [["Pr", "2a", 0, 0, 0], ["Pr", "4h", 0.1095, 0.6095, 0.5], ["Pr", "4h", 0.3222, 0.8222, 0.5], ["Rh", "8i", 0.0277, 0.245, 0], ["Sn", "4g", 0.4296, 0.9296, 0], ["Sn", "8i", 0.1538, 0.8013, 0], ["Sn", "8j", 0.0021, 0.1644, 0.5]]}}, "values": {"formation_energy_eV_per_atom": -0.799, "energy_above_hull_meV_per_atom": 0, "band_gap_eV": 0.0, "states_at_fermi_level_per_eV_per_atom": 0.46, "unenhanced_sommerfeld_coefficient_mJ_per_K2_per_mol_of_atoms": 1.08, "density_g_per_cm3": 8.21, "volume_Å3_per_atom": 24.51, "magnetic_order_without_4f_moments": "none", "formation_energy_with_spin_orbit_eV_per_atom": -0.796, "band_gap_with_spin_orbit_eV": 0.0, "states_at_fermi_level_with_spin_orbit_per_eV_per_atom": 0.47, "dimensions_of_bonding": 3, "is_polar": false, "nearest_neighbours_Å": {"Rh–Sn": 2.61, "Pr–Sn": 3.17}, "neighbours": {"Pr1": "12 Sn (8 at 3.29 and 4 at 3.56 Å) and 4 Rh at 3.49 Å", "Pr2": "10 Sn (4 at 3.50, 2 at 3.56 and 4 at 3.62 Å) and 4 Rh at 3.67 Å", "Pr3": "8 Sn (2 at 3.17 and 6 at 3.34 Å) and 4 Rh at 3.33 Å", "Rh": "5 Sn at 2.61 to 2.74 Å and 5 Pr (2 at 3.33, 1 at 3.49 and 2 at 3.67 Å)", "Sn1": "2 Rh at 2.68 Å, 1 Sn at 2.82 Å and 6 Pr (2 at 3.17 and 4 at 3.50 Å)", "Sn2": "2 Rh at 2.65 and 2.74 Å, 3 Sn (1 at 2.96 and 2 at 3.24 Å) and 5 Pr (2 at 3.34, 1 at 3.56 and 2 at 3.62 Å)", "Sn3": "2 Rh at 2.61 Å (126° apart), 4 Sn (2 at 3.24 and 2 at 3.30 Å) and 4 Pr (2 at 3.29, 1 at 3.34 and 1 at 3.56 Å)"}, "lowest_mixture_of_other_formulas": [{"formula": "PrRhSn2", "space_group": "Cmcm", "share_of_atoms": 0.842, "formation_energy_eV_per_atom": -0.81, "structure_is_by_analogy": true}, {"formula": "Pr5Sn11", "space_group": "Immm", "share_of_atoms": 0.105, "formation_energy_eV_per_atom": -0.648, "structure_is_by_analogy": true}, {"formula": "Pr3Sn5", "space_group": "Fdd2", "share_of_atoms": 0.053, "formation_energy_eV_per_atom": -0.753, "structure_is_by_analogy": true}], "energy_above_that_mixture_meV_per_atom": -9}, "notes_on_the_results": {"notes": ["The relaxed crystal is itself among the listed phases, one from the Materials Project, and the Materials Project or the COD lists a sample in its space group.", "No lower state came from starting with parallel or opposed spins."]}, "run_times": {"relaxation_and_ground_state": ["The learned potential PET-OMat, first guess at the structure, which DFT may not use (38 atoms): 10 s on 4 vCPUs (AMD EPYC).", "Our DFT code, r²SCAN single point (38 atoms, 12 k-points, spin-polarised): 86 s on 4 vCPUs (Intel Xeon).", "Our DFT code, r²SCAN single point, 11 runs: from 15 s (38 atoms, 40 k-points, spin-polarised, light settings) to 97 s (76 atoms, 36 k-points, spin-polarised, light settings) on 16 vCPUs, summing to 8.5 min.", "Our DFT code, r²SCAN relaxation (38 atoms, 40 k-points, 6 steps): 23 s on 16 vCPUs (AMD EPYC).", "Our DFT code, r²SCAN single point with band energies (38 atoms, 81 k-points, bands at 45 k-points): 36 s on 16 vCPUs (AMD EPYC)."]}}